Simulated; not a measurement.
{"formula": "TiMn2GaC2", "space_group": "P6_3/mmc", "property": "optical response and colour of a metal", "method": {"name": "r²SCAN", "program": "dft", "known_error": "In our tests on 21 metals, its reflectance near 633 nm missed the measured one by 4 percentage points in the median, but by 19 to 28 in copper, TiN and AuAl₂, and in an earlier test by 38 in VN."}, "notes": ["The spectrum is that of independent particles, without local fields or spin–orbit coupling. The free electrons' damping isn't calculated, but taken as 0.1 eV. The transitions between bands are smeared by 0.1 eV, and their lifetimes, which would smooth peaks and dips, are left out.", "A reflectance is a flat surface's at normal incidence, and the colour is that of its mirror reflection in daylight. They and ε are means over polarisations. The film is free-standing and has that mean ε, and the sunlight is AM1.5G. The sphere is far smaller than the wavelength, and a value for a range is a mean over photon energy.", "These are the figures of the magnetic order that is given, and can change much with that order. The plasma energy and colour can be far off if the moments are false.", "The lowest plasmon is taken as the first energy at which ε₁ rises through zero with an ε₂ under 2, or under 5 if that zero is sharp. The strongest peak of energy loss can lie far higher. Over 8 eV ε₁ often grazes zero, so the plasmon can be many eV wide, and another zero could have counted. Its energy hasn't been tested against measurement.", "The remaining notes are on the crystal's structure and ground state.", "r²SCAN can give a metal moments that are too large, or that the real one lacks, and can choose the wrong order."], "structure": {"cell": {"a": 2.962, "c": 17.343}, "sites": [["Ti", "2a", 0, 0, 0], ["Mn", "4f", "1/3", "2/3", 0.1317], ["Ga", "2b", 0, 0, 0.25], ["C", "4f", "1/3", "2/3", 0.5761]], "relaxed_in": "r²SCAN", "starting_structure": "a calculated one, made by putting other elements into a structure from the Materials Project or the Crystallography Open Database and relaxing it with the learned potential PET-OMat"}, "values": {"unscreened_plasma_energy_of_free_electrons_eV": 3.06, "least_unscreened_plasma_energy_over_polarisations_eV": 1.24, "polarisation_of_plasmon_and_onset": "across c", "lowest_plasmon_eV": 13.11, "interband_onset_eV": null, "reflectance_percent": {"450 nm": 50, "550 nm": 53, "633 nm": 54, "650 nm": 54}, "permittivity_at_633_nm": {"ε1": 7.6, "ε2": 25}, "interband_ε2": {"0.5 eV": 28, "0.75 eV": 23, "1 eV": 30, "1.25 eV": 24, "1.5 eV": 28, "2 eV": 25, "3 eV": 18, "5 eV": 12}, "colour_CIELAB": {"L*": 78, "a*": 0, "b*": 2, "C*": 2}, "sunlight_absorbed_by_an_opaque_piece_percent": 46, "daylight_through_a_10_nm_film_percent": 19, "width_of_hyperbolic_range_eV": 0.0, "absorption_of_a_small_sphere_in_water_um2_per_um3": {"400 to 700 nm": 11, "700 to 1350 nm": 4.0}, "mean_interband_ε2_from_800_to_2500_nm": 26}, "ground_state": {"method": "r²SCAN", "program": "dft", "energy_above_hull_meV_per_atom": 0, "magnetic_order": "antiferromagnetic"}, "notes_on_the_results": {"notes": ["The free electrons' plasma energy is 3.06 eV (3.6 across c and 1.2 along c). The plasmon is given for light polarised across c, where the crystal conducts best. That polarisation's ε₁ first rises through zero at 0.72 eV, but with an ε₂ of 24 that is too damped to count as a plasmon. The lowest zero that is sharp, or has little loss, is the plasmon at 13.11 eV.", "Up to 8 eV, the mean ε₂ of the transitions between bands has a local peak of 31 at 1.0 eV. For light polarised across c, the ε₂ of the transitions between bands is already over 1 at 0.3 eV, the lowest energy that is looked at, so no onset is given. A clear window, in which it stays under 1 just above the plasmon, is looked for only where the plasmon lies under 5 eV.", "At 633 nm, depending on the polarisation, it reflects 55% across c and 50% along c, a contrast of 5 points.", "The absorption of a small sphere of it in water has no strong, clear peak between 0.5 and 5 eV, but rises to 42 μm² per μm³ by 5 eV. The sphere's plasmon needs ε₁ near −3.5 and a small ε₂.", "From 2.63 eV to 3.26 eV, ε₁ is negative for one polarisation and positive for another, and that is the widest of several such stretches. But to count as hyperbolic it has to be larger in size than ε₂ in both, and no such range is 0.05 eV wide. Within that stretch it comes nearest at 3.12 eV, where ε is −2.5 + 15i across c and 6.3 + 17i along c."]}, "run_times": {"this_property": ["r²SCAN single point with independent-particle optics (12 atoms, 867 k-points, 138 bands, k·p interpolation between the k-points, spin-polarised): 66 s on 16 vCPUs (AMD EPYC)."]}}